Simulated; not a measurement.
{"material": "amorphous Si₆₈B₁₇Al₉Ba₆ oxynitride with 21% N", "nominal_atomic_percent": {"Al": 3.41, "B": 6.44, "Ba": 2.27, "N": 13.04, "O": 49.05, "Si": 25.78}, "how_its_cells_were_made": "The learned potential PET-MAD-S 1.6 cooled 6 melts of about 99 atoms (starting temperature 3800 to 4500 K) at 110 to 120 K/ps, with its pressure corrected to DFT's, to 45% of their starting temperature, and then to 300 K in a few ps. VASP, in r²SCAN+rVV10 without spin, then relaxed each glass's atoms and volume at 0 K. Springs kept the hot anions from pairing. So fast a quench leaves more disorder than a real glass has, and the composition may really crystallise or unmix.", "caution": "Some of these results are doubtful; see the notes after them.", "cell": "Number 6 of 6. One cell's values scatter about the glass's.", "atoms_in_the_cell": {"Al": 3, "B": 6, "Ba": 3, "N": 13, "O": 49, "Si": 26}, "structure": {"method": "A learned potential's quench, last relaxed in r²SCAN+rVV10 by our DFT code.", "cubic_cell_side_angstrom": 11.353, "positions_angstrom": {"Al": [[5.49, 8.8, 8.67], [0.72, 4.1, 8.2], [10.61, 4.1, 1.67]], "B": [[0.21, 0.09, 4.34], [5.66, 11.34, 8.54], [10.44, 2.54, 3.92], [2.92, 1.36, 8.86], [8.42, 3.26, 5.62], [8.24, 8.85, 4.43]], "Ba": [[11.15, 0.33, 7.9], [6.85, 3.44, 8.36], [7.69, 6.89, 6.64]], "N": [[2.23, 0.43, 9.44], [6.54, 0.72, 7.89], [10.51, 1.12, 4.33], [8.36, 10.27, 3.9], [9.76, 5.5, 2.55], [9.26, 3.36, 4.37], [4.47, 7.56, 9.6], [10.95, 10.25, 4.95], [4.82, 10.52, 9.2], [10.92, 5.5, 10.42], [3.5, 2.41, 8.19], [0.1, 3.11, 2.99], [6.9, 8.46, 4.6]], "O": [[7.4, 5.55, 4.19], [4.03, 7.74, 0.92], [6.34, 1.47, 2.82], [9.32, 8.16, 5.0], [4.38, 0.75, 1.23], [7.22, 8.89, 8.66], [0.99, 4.71, 1.2], [0.28, 7.81, 6.06], [2.72, 4.36, 3.3], [3.99, 0.66, 3.83], [7.68, 3.79, 2.25], [6.56, 6.02, 8.71], [2.13, 6.68, 10.87], [4.48, 4.73, 9.24], [3.83, 2.61, 10.67], [9.16, 8.13, 2.02], [0.74, 5.71, 7.56], [5.18, 3.24, 1.32], [8.54, 9.15, 10.95], [1.88, 4.11, 9.53], [2.5, 2.55, 1.55], [11.3, 7.79, 3.47], [1.16, 2.91, 6.96], [6.25, 11.19, 5.33], [8.79, 4.66, 9.69], [8.4, 4.25, 6.51], [2.59, 9.73, 7.89], [9.29, 7.4, 9.05], [5.64, 5.87, 11.28], [6.64, 8.07, 1.11], [4.52, 5.79, 4.85], [1.81, 5.72, 5.19], [3.42, 3.63, 5.75], [5.68, 10.31, 2.87], [5.6, 3.81, 3.78], [2.7, 9.32, 10.53], [0.06, 7.13, 1.07], [7.47, 2.21, 5.83], [2.74, 1.01, 6.09], [8.76, 0.11, 6.29], [3.13, 9.86, 5.33], [10.77, 3.12, 8.95], [5.46, 6.16, 2.48], [2.73, 7.47, 6.71], [9.7, 10.02, 8.72], [8.52, 6.59, 0.06], [10.07, 3.2, 0.28], [4.96, 8.77, 7.0], [1.5, 0.19, 3.96]], "Si": [[6.64, 10.06, 4.18], [3.31, 7.83, 10.81], [8.69, 8.98, 9.32], [1.36, 6.66, 6.44], [3.38, 3.61, 9.48], [5.32, 6.09, 9.69], [8.2, 8.05, 0.72], [5.77, 5.43, 3.85], [10.38, 7.09, 2.32], [6.26, 3.05, 2.51], [3.4, 8.94, 6.69], [10.2, 3.92, 10.21], [7.2, 0.68, 6.35], [10.9, 8.54, 4.84], [9.34, 6.18, 10.1], [8.56, 4.64, 3.39], [1.61, 3.59, 2.41], [3.09, 10.34, 9.32], [3.94, 2.29, 0.88], [3.13, 4.91, 4.77], [0.79, 6.04, 0.13], [5.08, 0.43, 2.66], [2.89, 0.02, 4.8], [2.67, 2.52, 6.64], [5.45, 6.98, 1.11], [9.45, 11.16, 4.81]]}}, "density": {"method": "The volume that VASP's r²SCAN+rVV10 gave after the learned potential's quench.", "known_error": "It was 4% from the measured density (root mean square) in 45 oxide glasses and dense films.", "g_per_cm3": 2.56}, "thermal_conductivity": {"method": "Calculated by the harmonic theory of Allen and Feldman, in r²SCAN+rVV10 without spin, by our plane-wave PAW DFT code. That relaxed the cell's atoms again at its volume, to 0.003 eV/Å, and found its force constants by perturbation theory, at 500 eV and Γ. They were interpolated to 4×4×4 wavevectors, with the long-ranged forces of the Born charges. A mode's diffusivity sums its couplings to the others by the heat flux, and we gave that sum's delta function a Gaussian's standard deviation of 1.6 meV, which is four spacings of the lower half of the modes. The modes have Bose–Einstein statistics, and the structure is frozen at every temperature. Anharmonicity, the long free paths of sound waves, any electrons' heat and a film's interfaces are left out.", "known_error": "It usually reads low, and it failed its check on films. For about 55 bulk oxide glasses at room temperature, it gave a median 0.8 of the measured value, and 0.65 to 1.1 for eight in ten. About a quarter of those were measured as diffusivities, which we multiplied by our own heat capacities. For 19 oxide and nitride films the median was 0.8 too, but that range was 0.5 to 1.6, and it predicted the changes between one laboratory's films no better than assuming none. In–Zn and In–Ga–Zn oxides read 0.45 to 0.75, and no oxide of Hf or Zr could be checked. Other temperatures are nearly unchecked, and the cold values can be much lower still, as Si₃N₄'s was at 100 K.", "at_300_k_w_per_m_k": 0.709, "along_x_y_and_z_at_300_k_w_per_m_k": [0.753, 0.712, 0.661], "by_temperature_w_per_m_k": {"100 K": 0.343, "150 K": 0.48, "200 K": 0.579, "250 K": 0.652, "300 K": 0.709, "400 K": 0.788, "500 K": 0.838, "600 K": 0.871}}, "dielectric_response": {"method": "Perturbation theory in r²SCAN+rVV10 by our DFT code, on a shifted 2×2×2 mesh, with the ions' part from the harmonic modes at Γ. One soft mode can dominate that part in a cell.", "known_error": "These weren't themselves checked against measurements. In 356 oxide cells both constants were a median 2% above those of a method in VASP, whose static constant erred by about 25% against measured oxides. That one was 1.6 to 1.8 times too high for five of nine films with much La or Zr, and only 0.4 to 0.6 of the four highest measured constants, those of Nb₂O₅, SrTa₂O₆, LaLuO₃ and a bismuth borate.", "electronic_dielectric_constant": 2.47, "static_dielectric_constant": 5.21, "mean_born_charges_e": {"Al": 2.53, "B": 1.81, "Ba": 2.63, "N": -1.95, "O": -1.7, "Si": 3.16}}, "notes_on_the_results": {"caution": ["In this cell, as last relaxed in r²SCAN+rVV10 by our DFT code, boron has only two neighbours within 2 Å at 2 of 6 sites. The learned potential's fast quench often leaves such atoms, which a real glass needn't have. In r²SCAN+rVV10, cells with them typically have a harmonic mode at 1,800 to 2,100 cm⁻¹, which cells without them lack."]}, "run_times": ["r²SCAN+rVV10 relaxation, perturbation theory with a field and Allen–Feldman sums in our DFT code (100 atoms): 399 s on 16 vCPUs (AMD EPYC)."]}